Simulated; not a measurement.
{"formula": "FeCu2Al3", "space_group": "Cmmm", "property": "altermagnetism and spin splitting", "method": {"name": "r²SCAN", "program": "dft", "known_error": "Its classing of a given order agreed with a second analysis for all 137 antiferromagnets in our tests, so it is as sure as the calculated order and structure."}, "notes": ["In the calculated order, spins are opposed in all of the Fe–Fe pairs at 2.99 Å and in none at 4.10 Å. The real crystal's pattern can be another.", "The remaining notes are on the crystal's structure and ground state.", "r²SCAN puts the magnetic metals Cr, Fe and Co too low in energy beside many of their compounds, so one that has been made can seem unstable, most of all where that element is among its competing phases.", "r²SCAN can give a metal moments that are too large, or that the real one lacks, and can choose the wrong order."], "values": {"is_altermagnet": false, "largest_spin_moment_within_a_sphere_μB": 1.53}, "structure": {"cell": {"a": 4.149, "b": 12.493, "c": 5.834}, "sites": [["Fe", "4i", 0, 0.336, 0], ["Cu", "2a", 0, 0, 0], ["Cu", "2d", 0, 0, 0.5], ["Cu", "4j", 0, 0.3373, 0.5], ["Al", "4l", 0, 0.5, 0.2433], ["Al", "8n", 0, 0.1706, 0.2397]], "relaxed_in": "r²SCAN", "starting_structure": "a calculated one from the Alexandria database"}, "ground_state": {"method": "r²SCAN", "program": "dft", "energy_above_hull_meV_per_atom": 9, "magnetic_order": "antiferromagnetic"}, "notes_on_the_results": {"notes": ["It isn't an altermagnet, since a translation takes one spin's atoms to the other's, which makes the two spins' bands the same at every k-point. None of the orders that were searched is one."]}}